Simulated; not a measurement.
{"formula": "MoSi", "space_group": "P2_13", "property": "orbital make-up of the electronic states", "method": {"name": "r²SCAN, with Löwdin's projections of the states", "program": "our DFT code", "known_error": "In our tests on 61 crystals, our DFT code and VASP agreed within 0.05 eV on a centre and 1 point on a share nine times in ten, but another choice of orbitals often changes a share by 10 to 60% of itself, and typically moves a centre by 0.1 eV, or by 0.3 for an early metal's d and 0.7 for a metal's p."}, "notes": ["Our DFT code projects the states on free atoms' orbitals, made orthogonal by Löwdin's method, and our own script averages over energy, so counts and shares are approximate.", "A shell's centre is the mean energy of the middle 80% of its filled states, over all its element's atoms, and its marks are the means around their 10% and 90% points. Its count includes its share of the bonds, so a formally empty shell has one too.", "Energies are from the Fermi level, and states are counted down to −17 eV. A shell may have gaps between its marks, so its centre is a mean and needn't be a level. Weight in a distant band can pull a mark far out, and the centre too.", "Densities of states are of both spins, and are converged to about 5%, except beside narrow peaks and in dips. Those at the Fermi level are averaged over about 0.1 eV, so beside a steep edge they take in its tail.", "The rest of the states lies in shells that aren't named, such as most elements' outer s, or in no orbital, as between the atoms. Most metals' empty p shells aren't projected on, so their neighbours' counts and shares take in part of that weight."], "caution": "The crystal's structure or ground state is in some doubt; see the notes after the results.", "values": {"filled_shells": {"Mo 4d": {"electrons_per_atom": 5.4, "centre_eV": -2.81, "lower_mark_eV": -6.5, "upper_mark_eV": -0.6}, "Si 3p": {"electrons_per_atom": 2.6, "centre_eV": -3.86, "lower_mark_eV": -7.6, "upper_mark_eV": -1.4}}, "states_at_the_fermi_level_per_eV_per_atom": 0.61, "mean_states_per_eV_per_atom_in_ranges_from_the_fermi_level": {"−1.5 to 0 eV": 0.57, "−0.3 to 0 eV": 0.61, "0 to 0.3 eV": 0.65, "0 to 1.5 eV": 0.61}, "shares_at_the_fermi_level_percent": {"Mo 4d": 85, "Si 3p": 9, "the rest": 6}, "states_at_the_fermi_level_per_eV_per_atom_of_its_element": {"Mo 4d": 1.04, "Si 3p": 0.11}}, "structure": {"cell": {"a": 4.858}, "sites": [["Mo", "4a", 0.3633, 0.3633, 0.3633], ["Si", "4a", 0.6519, 0.6519, 0.6519]], "relaxed_in": "r²SCAN", "starting_structure": "a calculated one from the Alexandria database"}, "ground_state": {"method": "r²SCAN", "program": "our DFT code", "energy_above_hull_meV_per_atom": 107, "magnetic_order": "none"}, "notes_on_the_results": {"notes": ["Within 1.5 eV of the Fermi level the density of states, per eV and atom and averaged over about 0.1 eV, is highest (0.80) at −1.45 eV. Within 1.5 eV of the Fermi level it is lowest (0.43) at −0.80 eV.", "The remaining notes are on the crystal's structure and ground state.", "Another structure of this formula, one from Alexandria in space group P4/nmm, lies 50 meV per atom below the crystal."]}, "run_times": {"this_property": ["Our DFT code, r²SCAN single point with density of states (8 atoms, 7×7×7 k-mesh, 14×14×14 k-mesh for the density of states): 60 s on 4 vCPUs (Intel Xeon)."]}}